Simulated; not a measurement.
{"formula": "ZnS", "space_group": "F-43m", "property": "a dopant's or impurity's charge states, levels and formation energy", "of": {"defect": "Gd on Zn's site"}, "series": ["Guests on Zn's site in ZnS (F-43m)", "Gd on Zn's site in different crystals"], "results": {"r²SCAN": {"method": {"name": "r²SCAN supercell at one k-point, searched from several starting structures in PBEsol, corrected for its size, and set against HSE06's band edges, with the energies of the states that are stable or nearly so from a larger supercell of 128 atoms, with the 4f electrons of Gd held in the core, as many as Gd³⁺ has", "program": "VASP 6.6.1 for the supercells and the alignment of the band edges, and our DFT code for the host's permittivities, gap in HSE06 and competing phases, with our own scripts for the search, the relaxations and the size correction", "known_error": "As it's run here, 16 levels of single donors were 0.12 eV from measured ones on average, or 39% of their mean depth. It gave no value for 4 more, which may be the harder ones. The tests of the method as it's run here weren't blind: the calculation, and our rules for which values count, were refined after results on those cases had been seen, though nothing was fitted to them. With earlier builds and no larger supercell, a blind test missed our pass mark on 20 donors, whose depths were 0.15 eV from measured ones on average (75% of the mean depth). Any level at which the 4f shell of Gd gains or loses an electron is missing, and so is any charge that needs one. Formation energies were checked only for 8 interstitial 3d metals in Si, and were 0.43 eV (16%) from measured ones on average, and mostly too low.", "formation_energies": "They are VASP's, all raised by 0.10 eV, which is our DFT code's difference from it on single points at a charge of +1, each with its own elements. That is because VASP's PAW files here are lighter."}, "values": {"host_band_gap_in_HSE06_eV": 3.38, "stable_charges": [1, 0], "transition_levels": [{"charges": "+1/0", "rests_on": "a hydrogen-like model with r²SCAN's band mass", "above_valence_band_eV": 3.34, "below_conduction_band_eV": 0.04, "kind": "shallow donor"}], "formation_energy_with_fermi_level_at_valence_band_top_eV": {"+1": -0.39, "0": 2.95, "-1": 6.44}, "formation_energy_with_fermi_level_in_mid_gap_eV": 1.3, "growth_for_these_energies": {"favours_the_defect": "most", "chemical_potentials_from_elements_at_0_K_eV": {"Gd": -3.0, "Zn": 0.0}, "in_equilibrium_with": ["elemental Zn", "solid Gd₂S₃ from the Materials Project"]}}, "bader_charges": {"method": "Bader's partition of r²SCAN's density in our DFT code, on VASP's structures and spins, in units of e. They are usually much smaller than formal charges.", "by_the_cell's_charge": {"+1": {"guest": 1.9, "atom_that_it_replaces": 0.97, "nearest_neighbours": [{"element": "S", "count": 4, "mean_charge": -1.06, "in_the_perfect_crystal": -0.97}]}}}, "second_code": {"method": "Our DFT code repeated the stable states in r²SCAN as single points on VASP's structures and spins, with its own PAW files and its own energies of the elements. It then searched each for a lower electronic state, with the spin free and the atoms held. The structures, the band edges, any change in a larger supercell and any hydrogen-like estimate are taken from the first calculation, so those aren't checked.", "formation_energy_from_the_elements_in_mid_gap": {"VASP_eV": -1.81, "dft_eV": -1.71, "difference_as_percent": 5.6}, "search_by_charge": {"+1": "It found no state more than 0.05 eV lower."}}}, "HSE06": {"method": {"name": "HSE06 supercell at one k-point, with the atoms relaxed from where r²SCAN left them after a search in PBEsol, and corrected for its size, with r²SCAN's changes of energy in a larger supercell of 128 atoms, with the 4f electrons of Gd held in the core, as many as Gd³⁺ has", "program": "Our DFT code, after the semilocal runs in VASP 6.6.1, with our own scripts for the search, the relaxations and the size correction", "known_error": "As it's run here, 19 levels of single donors were 0.10 eV from measured ones on average, or 32% of their mean depth. It gave no value for 1 more, which may be the harder ones. The tests of the method as it's run here weren't blind: the calculation, and our rules for which values count, were refined after results on those cases had been seen, though nothing was fitted to them. With an earlier build of VASP, no larger supercell and the atoms held, a blind test missed our pass mark on 20 donors, whose depths were 0.13 eV from measured ones on average (59% of the mean depth). Any level at which the 4f shell of Gd gains or loses an electron is missing, and so is any charge that needs one."}, "values": {"host_band_gap_eV": 3.38, "stable_charges": [1, 0], "transition_levels": [{"charges": "+1/0", "rests_on": "a hydrogen-like model with r²SCAN's band mass", "above_valence_band_eV": 3.34, "below_conduction_band_eV": 0.04, "kind": "shallow donor"}]}}, "DD-RSH-CAM": {"method": {"name": "DD-RSH-CAM supercell at one k-point, with the atoms relaxed from where r²SCAN left them after a search in PBEsol, and corrected for its size, with r²SCAN's changes of energy in a larger supercell of 128 atoms, with the 4f electrons of Gd held in the core, as many as Gd³⁺ has", "program": "Our DFT code, after the semilocal runs in VASP 6.6.1, with our own scripts for the search, the relaxations and the size correction", "known_error": "As it's run here, 20 levels of single donors were 0.15 eV from measured ones on average, or 50% of their mean depth, and mostly too deep. The tests of the method as it's run here weren't blind: the calculation, and our rules for which values count, were refined after results on those cases had been seen, though nothing was fitted to them. With an earlier build of VASP, no larger supercell and the atoms held, a blind test missed our pass mark on 17 donors, whose depths were 0.19 eV from measured ones on average (79% of the mean depth). Any level at which the 4f shell of Gd gains or loses an electron is missing, and so is any charge that needs one."}, "values": {"host_band_gap_eV": 4.09, "stable_charges": [1, 0, -1], "transition_levels": [{"charges": "+1/0", "above_valence_band_eV": 4.03, "below_conduction_band_eV": 0.07}, {"charges": "0/-1", "above_valence_band_eV": 4.05, "below_conduction_band_eV": 0.04}]}}}, "agreement": "The functionals r²SCAN, HSE06 and DD-RSH-CAM agree that this defect can turn positive (a donor level), but not on whether it can also turn negative (an acceptor level): in r²SCAN and HSE06 it is stable at a charge of +1 and 0; in DD-RSH-CAM at +1, 0 and −1. A level counts here however deep it is, and needn't dope the crystal. The one level that can be compared is (+1/0): r²SCAN, HSE06 and DD-RSH-CAM put it 99%, 99% and 99% of the way up their gaps, and differ by under 1% of the gap. In r²SCAN and HSE06 it is taken as shallow, with a hydrogen-like model's depth. These results aren't independent: the hybrids start from r²SCAN's structures and spins, or from each other's, and try no other charge, and r²SCAN takes HSE06's band edges.", "formation_energy_from_the_elements_in_mid_gap": {"about": "The guest comes from its element at 0 K, and any atom that it replaces returns to its own, so no compound limits their chemical potentials. The Fermi level is in the middle of HSE06's gap, and each method has its own lowest charge there. The elements have r²SCAN's structures and magnetic orders in each method, but for weak moments and moves worth under 0.05 eV, and any change that r²SCAN found in a larger supercell is added in each. Unless it's noted otherwise, the r²SCAN and rev-vdW-DF2 values are VASP's, shifted by our DFT code's difference from it on single points in r²SCAN. The HSE06 value comes from the same code and supercells as its levels, with no dispersion forces. The rev-vdW-DF2 value comes from single points in VASP on r²SCAN's structures and spins, at each charge within 0.5 eV of the lowest in r²SCAN. HSE06's and rev-vdW-DF2's formation energies haven't been checked against measurements. The 4f electrons of Gd are held in the core, in the metal too, which may move all these values alike by some tenths of an eV.", "r²SCAN": {"program": "VASP, shifted towards our DFT code", "charge": 1, "energy_eV": -1.71}, "HSE06": {"program": "our DFT code", "charge": 1, "energy_eV": -1.55, "by_charge_with_fermi_level_at_valence_band_top_eV": {"+1": -3.23}}, "rev-vdW-DF2": {"program": "VASP, shifted towards our DFT code", "charge": 1, "energy_eV": -1.39}, "agreement": {"on_the_sign": "they agree", "spread_eV": 0.32, "spread_as_percent_of_the_mean_size": 21}}, "explaining_quantities": {"about": "These are for the first supercell, and the charges that came out stable, except those whose energy is only an estimate. Each functional relaxes from the last one's structure, and stops once it's predicted to gain under 8 meV more (16 in r²SCAN, after its first step), so distances may be a few hundredths of an Å off its own minimum, or still the last one's. One k-point can split bonds that should be equal, by as much as 6% for a soft centre in a narrow gap, and so a splitting of that size doesn't show a real distortion. A guest's move off its site may be false too. Orbitals are Kohn–Sham ones at the supercell's one k-point, which misses the band edges, and count from that functional's own valence-band top with no correction for the cell's charge, so they aren't transition levels. The nearest atoms needn't all be bonded.", "host_band_edges_on_r²SCAN's_structure_with_the_mean_potentials_aligned": {"r²SCAN": {"valence_band_top_eV": 0.0, "conduction_band_bottom_eV": 2.7}, "HSE06": {"valence_band_top_eV": -0.45, "conduction_band_bottom_eV": 2.92}}, "host_static_permittivity_in_r²SCAN_principal_values": [8.5, 8.5, 8.5], "r²SCAN": {"moments_and_shares": "within VASP's atomic spheres", "nearest_atoms_of_the_replaced_atom_Å": {"S": [2.33, 2.33, 2.34, 2.34]}, "by_charge": {"+1": {"no_atom_moved_in_this_functional": true, "nearest_atoms_Å": {"S": [2.57, 2.57, 2.59, 2.6]}, "guest_off_its_site_Å": 0.17, "largest_move_of_a_host_atom_Å": 0.32, "the_cell's_moment_μB": 0, "highest_filled_orbital": {"eV": -0.17, "percent_on_the_guest": 1}, "lowest_empty_orbital": {"eV": 3.46, "percent_on_the_guest": 76}}}}, "HSE06": {"moments_and_shares": "Hirshfeld's and Voronoi's, in our DFT code", "nearest_atoms_of_the_replaced_atom_Å": {"S": [2.33, 2.33, 2.34, 2.34]}, "by_charge": {"+1": {"no_atom_moved_in_this_functional": true, "nearest_atoms_Å": {"S": [2.57, 2.57, 2.59, 2.6]}, "guest_off_its_site_Å": 0.17, "largest_move_of_a_host_atom_Å": 0.32, "the_cell's_moment_μB": 0, "highest_filled_orbital": {"eV": -0.21, "percent_on_the_guest": 1}, "lowest_empty_orbital": {"eV": 4.19, "percent_on_the_guest": 47}}}}, "DD-RSH-CAM": {"moments_and_shares": "Hirshfeld's and Voronoi's, in our DFT code", "nearest_atoms_of_the_replaced_atom_Å": {"S": [2.33, 2.33, 2.34, 2.34]}, "by_charge": {"+1": {"nearest_atoms_Å": {"S": [2.57, 2.57, 2.57, 2.58]}, "guest_off_its_site_Å": 0.14, "largest_move_of_a_host_atom_Å": 0.3, "the_cell's_moment_μB": 0, "highest_filled_orbital": {"eV": -0.22, "percent_on_the_guest": 1}, "lowest_empty_orbital": {"eV": 4.92, "percent_on_the_guest": 42}}, "0": {"nearest_atoms_Å": {"S": [2.57, 2.57, 2.67, 2.67]}, "guest_off_its_site_Å": 0.44, "largest_move_of_a_host_atom_Å": 0.48, "the_cell's_moment_μB": 1, "moment_on_the_guest_μB": 0.43, "highest_filled_orbital": {"eV": 3.52, "percent_on_the_guest": 38}, "lowest_empty_orbital": {"eV": 4.92, "percent_on_the_guest": 12}}, "-1": {"nearest_atoms_Å": {"S": [2.58, 2.58, 2.62, 2.71], "Zn": [2.9]}, "guest_off_its_site_Å": 0.22, "largest_move_of_a_host_atom_Å": 1.06, "the_cell's_moment_μB": 0, "highest_filled_orbital": {"eV": 2.55, "percent_on_the_guest": 13}, "lowest_empty_orbital": {"eV": 4.99, "percent_on_the_guest": 18}}}}}, "structure": {"host": {"relaxed_in": "r²SCAN", "relaxed_by": "our DFT code", "cell": {"a": 5.39}, "sites": [["Zn", "4a", 0, 0, 0], ["S", "4c", 0.25, 0.25, 0.25]], "starting_structure": "a measured one from the Crystallography Open Database"}, "defect_in_r²SCAN": {"supercell_vectors_Å": [[-8.085, 0.0, 8.085], [0.0, 8.085, 8.085], [-8.085, 8.085, 0.0]], "the_16_nearest_atoms_from_the_guest_by_charge_Å": {"+1": [["S", 1.48, -1.38, -1.58], ["S", -1.59, -1.38, 1.48], ["S", 1.42, 1.63, 1.42], ["S", -1.47, 1.57, -1.46], ["Zn", -0.03, -2.62, 2.73], ["Zn", 2.73, -2.62, -0.03], ["Zn", 2.7, 0.13, 2.7], ["Zn", -0.08, -2.61, -2.82], ["Zn", -2.82, -2.61, -0.08], ["Zn", -2.81, 0.19, 2.71], ["Zn", 2.71, 0.19, -2.81], ["Zn", -2.78, 0.13, -2.77], ["Zn", -0.09, 2.89, 2.69], ["Zn", 2.69, 2.89, -0.09], ["Zn", -0.01, 2.87, -2.77], ["Zn", -2.77, 2.87, -0.01]]}}}, "notes": {"on all the methods": ["Charges from +1 to −1 were calculated, in a supercell of 54 atoms whose images lie 11.4 Å apart. There, at one mean-value k-point, away from Γ, VASP relaxed 37 defect structures with PBEsol, and then, with r²SCAN, the best at each charge that the defect held. A relaxation stops, often at its first step in the second functional, once it is predicted to gain under 4 meV more in the first or 8 meV in the second (16 after its first step), and that gain is counted. One that runs out of steps may have up to 50 meV left. The size correction (after Kumagai and Oba) uses a static permittivity of 8.5. Of the structures in PBEsol, 20 began from random distortions, at charges of +1, 0 and −1. Where PBEsol left other forms near the best there, the lowest few were relaxed in r²SCAN too. Last, two in PBEsol began from the best structure of a nearby charge. That stage, with its finds carried to nearby charges, lowered the first supercell's own state by 0.07 eV at −1.", "The 4f electrons of Gd are held in the core, so any band edge, level or trapping that they would bring is left out.", "Only the nearest neighbours are listed, so longer bonds may be left out.", "Every value leaves out spin–orbit coupling, which in r²SCAN narrows the host's gap by 0.02 eV (1%).", "The host was relaxed with its symmetry kept. On a coarser k-mesh that both codes took, VASP's gap with the supercell's PAW files differs from our DFT code's in HSE06 by −0.023 eV (−0.7%), and in DD-RSH-CAM by −0.018 eV (−0.4%).", "DD-RSH-CAM's share of exact exchange comes from the electronic permittivity in r²SCAN, and wasn't made self-consistent. Fitted to the screening in the random-phase approximation on r²SCAN's bands, its inverse range is 1.30 Å⁻¹.", "The search can still miss a lower structure. In 91 settled defects of a random sample, twelve further random starting structures at each charge that they held lowered the least energy at some Fermi level by over 0.1 eV in 11, in r²SCAN's first supercell. The median of those falls was 0.4 eV (17% of the gap), and the largest 1.9 eV. Counting unstable charges too, 27 of 424 states fell by over 0.1 eV. This record's values include no such further random structures.", "At a charge of −1, the stage with random starts replaced the search's earlier state, for a gain of under 0.5 eV. That earlier state didn't go on to any larger supercell or hybrid, where it could be the lower. ", "To scale any error here, 0.1 eV is 3% of this crystal's gap in HSE06. The tests and other runs of ours that the methods' notes cite mostly used earlier builds of the programs."], "on r²SCAN": ["Aligned by the mean electrostatic potential, HSE06's valence-band top lies 0.45 eV below r²SCAN's, and its conduction-band bottom 0.22 eV above r²SCAN's, whose gap is 2.70 eV with the supercell's settings. Unless it is said below, a deep level stays put while those edges move, so its depth changes by that edge's shift.", "With r²SCAN, VASP also relaxed the states that are stable or nearly so in a larger supercell, of 128 atoms whose images lie 15.2 Å apart, and corrected them likewise. That changed their energies by −0.05 eV at +1, −0.10 eV at 0 and −0.02 eV at −1. The results include those changes, while the structures are the first cell's. Any other charge takes the change of the nearest one that was repeated. Counting from the valence-band top, the first cell alone gave (+1/0) shallow, about 0.038 eV from the conduction-band bottom by a hydrogen-like model.", "The level (+1/0) is shallow: no deeper state of its electron was found by a search that began in PBEsol, and a hydrogen-like model with a calculated band mass of 0.2 free-electron masses binds it by roughly 0.038 eV. No negative state was found to be stable in the gap (though the crossing (+1/−1) lies only 0.04 eV inside the conduction band).", "At a charge of +1, it has 4 S at 2.57 to 2.60 Å, where Zn had 4 S at 2.33 Å.", "At a charge of −1 it or the atoms near it can rearrange, but the best such structure that was found misses being stable by 0.11 eV where it comes nearest: it has 4 S at 2.58 to 2.71 Å and 1 Zn at 2.86 Å, where Zn had 4 S at 2.33 Å, and one Zn atom has moved 1.2 Å towards the defect's site.", "With the Fermi level less than 0.39 eV above the valence-band top its energy is below zero, so it would form until it had pushed the Fermi level back.", "HSE06 often makes so wide a gap too narrow, by a few tenths of an eV or, in the widest, by over 2 eV, so levels may lie further from one edge or both than is given, and one just inside the true gap may be missed. The edges' error also passes into the formation energies of charged states, and of those with a shallow or localised carrier.", "The chemical potentials rest on energies at 0 K in r²SCAN, by our DFT code, of the elements, the host and any competing phases, each relaxed within its symmetry and searched for lower magnetic states in small cells. Those phases were picked from lists of known and predicted crystals by earlier calculations and learned potentials' estimates, so one may have been missed. Unmeasured cells that seem to be only the host with a little of the guest weren't counted.", "In our DFT code's runs too the 4f electrons of Gd were held in the core, which can put a potential that is counted from the metal some tenths of an eV off."], "on HSE06": ["Our DFT code then relaxed the perfect cell and three of the defect's structures in HSE06, on the same lattice. The perfect cell's atoms hardly moved. The valence-band top is the perfect cell's highest level, moved by HSE06's step from its k-point to the true top, and the gap of 3.4 eV is HSE06's by our DFT code.", "At each structure's end our DFT code searched for a lower electronic state, with the net spin free. The atoms were held in that search, so it can miss a state that is lower only once they have moved. For the states that count it found none more than 0.03 eV lower.", "With r²SCAN, VASP also relaxed the states that are stable or nearly so in a larger supercell, of 128 atoms whose images lie 15.2 Å apart, and corrected them likewise. That changed their energies by −0.05 eV at +1, −0.10 eV at 0 and −0.02 eV at −1. HSE06 wasn't run in that cell, and its energies at those charges are given the same changes. Any other charge takes the change of the nearest one that was repeated.", "As the Fermi level rises through the gap, the defect's charge goes from +1 to 0. (+1/0) is shallow: no deeper state of its electron was found, and a hydrogen-like model with a calculated band mass of 0.2 free-electron masses binds it by roughly 0.038 eV. No negative state was found to be stable in the gap (though the crossing (+1/−1) lies only 0.13 eV inside the conduction band).", "Counting from the valence-band top, the study from r²SCAN's energies, in the same gap, has (+1/0) shallow, about 0.038 eV from the conduction-band bottom by a hydrogen-like model.", "At a charge of +1, it has 4 S at 2.57 to 2.60 Å, where Zn had 4 S at 2.33 Å.", "At a charge of −1 it can rearrange, but the best such structure that was found misses being stable by 0.30 eV where it comes nearest: it has 4 S at 2.58 to 2.72 Å and 1 Zn at 2.89 Å, where Zn had 4 S at 2.33 Å, and one Zn atom has moved 1.1 Å towards the defect's site.", "The defect's own relaxation in HSE06 gained 0.00 eV at +1, 0.02 eV at 0 and 0.02 eV at −1.", "A shallow level's depth isn't the hybrid's own, since the model takes the mass and permittivity that the study in r²SCAN used. HSE06 often makes so wide a gap too narrow, by a few tenths of an eV or, in the widest, by over 2 eV, so levels may lie further from one edge or both than is given, and one just inside the true gap may be missed."], "on DD-RSH-CAM": ["Our DFT code then relaxed the perfect cell and three of the defect's structures in DD-RSH-CAM, on the same lattice. The perfect cell's atoms hardly moved. The valence-band top is the perfect cell's highest level, moved by DD-RSH-CAM's step from its k-point to the true top, and the gap of 4.1 eV is DD-RSH-CAM's by our DFT code. DD-RSH-CAM's share of exact exchange falls from 100% at short range to 18% at long range, which is the inverse of the crystal's electronic permittivity, and is half way between at 0.4 Å.", "At each structure's end our DFT code searched for a lower electronic state, with the net spin free. The atoms were held in that search, so it can miss a state that is lower only once they have moved. For the states that count it found none more than 0.03 eV lower.", "With r²SCAN, VASP also relaxed the states that are stable or nearly so in a larger supercell, of 128 atoms whose images lie 15.2 Å apart, and corrected them likewise. That changed their energies by −0.05 eV at +1, −0.10 eV at 0 and −0.02 eV at −1. DD-RSH-CAM wasn't run in that cell, and its energies at those charges are given the same changes. Any other charge takes the change of the nearest one that was repeated.", "As the Fermi level rises through the gap, the defect's charge goes from +1 to 0, then −1. (+1/0) lies 4.03 eV above the valence-band top and 0.07 eV below the conduction-band bottom. (0/−1) lies 4.05 eV above the valence-band top and 0.04 eV below the conduction-band bottom.", "Counting from the valence-band top, the study from r²SCAN's energies, in HSE06's gap of 3.4 eV, has (+1/0) shallow, about 0.038 eV from the conduction-band bottom by a hydrogen-like model.", "At a charge of +1, it has 4 S at 2.57 Å, where Zn had 4 S at 2.33 Å. At a charge of 0, with one unpaired electron and 43% of the atoms' spin on one Gd, it has 4 S at 2.57 to 2.67 Å, where Zn had 4 S at 2.33 Å, and lies 0.4 Å off the site. At a charge of −1, it has 4 S at 2.58 to 2.71 Å and 1 Zn at 2.90 Å, where Zn had 4 S at 2.33 Å, and one Zn atom has moved 1.1 Å towards the defect's site.", "The defect's own relaxation in DD-RSH-CAM gained 0.00 eV at +1, 0.03 eV at 0 and 0.05 eV at −1.", "The charge 0 is stable by only 0.01 eV, which is within this method's error, so it may not be stable at all. The level (0/−1) lies so near the conduction-band bottom that the charge −1 may not be stable."]}, "run_times": ["HSE06 single point, with a search for lower states, in our DFT code (54 atoms): 264 s on 8 vCPUs (Intel Xeon).", "HSE06 relaxation, with a search for lower states, in our DFT code, 4 runs (54 atoms): 166 to 824 s each on 8 vCPUs (AMD EPYC, Intel Xeon).", "HSE06 band edges of the host in our DFT code (2 atoms): 5 s on 16 vCPUs (AMD EPYC).", "DD-RSH-CAM single point, with a search for lower states, in our DFT code (54 atoms): 246 s on 8 vCPUs (AMD EPYC).", "DD-RSH-CAM relaxation, with a search for lower states, in our DFT code, 4 runs (54 atoms): 147 to 1,753 s each on 8 vCPUs (AMD EPYC, Intel Xeon).", "DD-RSH-CAM band edges of the host in our DFT code (2 atoms): 7 s on 16 vCPUs (AMD EPYC).", "HSE06 single point of a reference in our DFT code, 2 runs (2 atoms): 19 to 30 s each on 8 vCPUs (AMD EPYC).", "r²SCAN single point, with a search for lower states, in our DFT code, 2 runs (54 atoms): 66 to 87 s each on 8 vCPUs (Intel Xeon).", "r²SCAN single point of a reference in our DFT code, 2 runs (2 atoms): 4 to 8 s each on 8 vCPUs (AMD EPYC)."]}